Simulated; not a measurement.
{"formula": "Ag6Au12Sb", "space_group": "R-3", "property": "core-level shift in X-ray photoemission", "of": {"line": "Ag 3d", "reference": "silver, in space group 225"}, "method": {"name": "r²SCAN without spin–orbit coupling, with a core electron lifted to the Fermi level on one atom in a supercell of 38 atoms, and the valence electrons relaxed (ΔSCF). Our own script subtracts the reference crystal's result", "program": "VASP 6.6.1", "known_error": "In our tests on 43 lines of metals it missed the measured shifts by 0.3 eV on average, and Pd's and Pt's in intermetallics were about 0.6 too high."}, "notes": ["A positive shift is a higher binding energy than the reference's. The initial-state part is from the level's depth in the ground state, and the screening part is positive where the hole is screened less well than in the reference. Satellites, vibrations and surfaces are left out.", "The level's depth is from the crystal's own cell, and the screening part from two runs of the supercell with the same settings, with the hole and without. There the hole's atom is a species of its own, and the others may have softer PAW files.", "The reference was calculated at its measured structure."], "values": {"binding_energy_from_the_fermi_level_eV": 368.14, "binding_energy_shift_eV": -0.16, "initial_state_part_eV": -0.25, "screening_part_eV": 0.08, "counted_from": "the Fermi level", "reference_counted_from": "the Fermi level"}, "structure": {"cell": {"a": 10.088, "c": 11.939}, "sites": [["Ag", "18f", 0.0172, 0.4297, 0.7001], ["Au", "18f", 0.0283, 0.1843, 0.8083], ["Au", "18f", 0.0622, 0.8489, 0.4139], ["Sb", "3a", 0, 0, 0]], "relaxed_in": "r²SCAN", "starting_structure": "a calculated one from the Alexandria database"}, "ground_state": {"method": "r²SCAN", "program": "our DFT code", "energy_above_hull_meV_per_atom": 104, "magnetic_order": "none"}, "run_times": {"this_property": ["VASP, r²SCAN ground state with its core levels, 2 runs: 19 s (1 atom, 23×23×23 k-mesh) and 12 min (19 atoms, 250 k-points) on 16 vCPUs (AMD EPYC).", "VASP, r²SCAN ΔSCF core-level binding energy from a ground state and a core-hole run, 2 runs: 3.0 min (27 atoms, 4×4×4 k-mesh) and 13 min (38 atoms, 50 k-points) on 16 vCPUs (AMD EPYC).", "Together these used 7.6 vCPU-hours.", "Its runs, timed or not, include those on its reference."]}}